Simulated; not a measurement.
{"formula": "Rb2LiFeF6", "space_group": "Fm-3m", "property": "orbital make-up of the electronic states", "method": {"name": "r²SCAN+U (U = 2.5 eV on Fe), with Löwdin's projections of the states", "program": "our DFT code", "known_error": "In our tests on eleven compounds of Cr to Ni, VASP's U, which acts on other orbitals than our DFT code's, gave the d states 1 to 9 points more of the valence edge, in one made the lowest empty state another band's, and moved the d states' centre up by up to 0.4 eV and the anion's p down by up to 0.6 in the five where those were compared, while another choice of orbitals often changes a share by 10 to 60% of itself."}, "notes": ["Our DFT code projects the states on free atoms' orbitals, made orthogonal by Löwdin's method, and our own script averages over energy, so counts and shares are approximate.", "A shell's centre is the mean energy of the middle 80% of its filled states, over all its element's atoms, and its marks are the means around their 10% and 90% points. Its count includes its share of the bonds, so a formally empty shell has one too.", "What a shell has below the lowest energy that is counted, as in the 2s bands of N, O and F, is left out, so its count can be short.", "Energies are from the valence-band top, and states are counted down to −12 eV, or −17 for Rb 4p. A shell may have gaps between its marks, so its centre is a mean and needn't be a level. Weight in a distant band can pull a mark far out, and the centre too.", "The U lowers the filled states of the shell that it acts on and raises the empty ones, so these figures depend on its size.", "The shares of the highest filled and the lowest empty state are means over any states that are degenerate with them. Those within 0.3 eV can differ, since a flatter band nearby can outweigh that state.", "The rest of the states lies in shells that aren't named, such as most elements' outer s, or in no orbital, as between the atoms. Most metals' empty p shells aren't projected on, so their neighbours' counts and shares take in part of that weight.", "These states are calculated without spin–orbit coupling, which would split Rb 4p.", "The remaining notes are on the crystal's structure and ground state.", "In our tests on five chlorides and bromides, the gap in r²SCAN with a U was up to 1.5 eV too narrow. We have tested no fluoride, whose gap may be several eV too narrow.", "r²SCAN+U can choose the wrong magnetic order, or give one to a crystal that really has none."], "values": {"filled_shells": {"Rb 4p": {"electrons_per_atom": 6.0, "centre_eV": -7.03, "lower_mark_eV": -7.3, "upper_mark_eV": -6.2}, "Fe 3d": {"electrons_per_atom": 5.5, "centre_eV": -5.01, "lower_mark_eV": -6.1, "upper_mark_eV": -1.1}, "F 2p": {"electrons_per_atom": 5.8, "centre_eV": -1.83, "lower_mark_eV": -3.6, "upper_mark_eV": -0.9}}, "shares_within_0.3_eV_of_the_valence_band_top_percent": {"F 2p": 75, "Fe 3d": 23, "the rest": 2}, "shares_within_0.3_eV_of_the_conduction_band_bottom_percent": {"Fe 3d": 92, "F 2p": 8}, "shares_of_the_highest_filled_state_percent": {"F 2p": 76, "Fe 3d": 23, "the rest": 1}, "shares_of_the_lowest_empty_state_percent": {"Fe 3d": 92, "F 2p": 7, "the rest": 1}}, "structure": {"cell": {"a": 8.202}, "sites": [["Rb", "8c", 0.25, 0.25, 0.25], ["Li", "4a", 0, 0, 0], ["Fe", "4b", 0.5, 0.5, 0.5], ["F", "24e", 0.2614, 0, 0]], "relaxed_in": "r²SCAN+U (U = 2.5 eV on Fe)", "starting_structure": "a calculated one from the Materials Cloud three-dimensional crystals database, as copied in the data set Massive Atomic Diversity"}, "ground_state": {"method": "r²SCAN+U", "program": "our DFT code", "energy_above_hull_meV_per_atom": 0, "magnetic_order": "antiferromagnetic"}, "notes_on_the_results": {"notes": ["The highest energy at which Rb 4p holds most of the states is −6.71 eV, and the next band begins 0.60 eV above that."]}, "run_times": {"this_property": ["Our DFT code, r²SCAN+U single point with density of states (20 atoms, 75 k-points, 700-point k-mesh for the density of states, spin-polarised): 38 s on 16 vCPUs (AMD EPYC)."]}}